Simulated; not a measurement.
{"formula": "Cs2HfCl4F2", "space_group": "C2/m", "property": "spin–orbit splittings at the band edges", "method": {"name": "r²SCAN with spin–orbit coupling", "program": "dft", "known_error": "In our tests on 11 semiconductors with no atom heavier than tellurium, r²SCAN's split-off energies were typically 5% under the measured ones (in Carrier and Wei, arXiv:cond-mat/0403409), while its gaps are usually too narrow, and its spin splittings have had only one test against measurement (Sakano et al., arXiv:1205.3005)."}, "notes": ["The bands, and so the gap, were made self-consistent with spin–orbit coupling, with no atom moved.", "The crystal has an inversion, which with time reversal keeps every level twofold, so no band's spins are split.", "Coordinates of k are in the reciprocal axes of the conventional cell.", "The remaining notes are on the crystal's structure and ground state.", "The gap of a halide in r²SCAN+rVV10 is typically 25 to 35% too narrow, by our tests."], "structure": {"cell": {"a": 9.927, "b": 10.224, "c": 7.145, "beta": 134.58}, "sites": [["Cs", "4g", 0, 0.2167, 0], ["Hf", "2c", 0, 0, 0.5], ["Cl", "4h", 0, 0.2419, 0.5], ["Cl", "4i", 0.2854, 0, 0.9773], ["F", "4i", 0.1519, 0, 0.4164]], "relaxed_in": "r²SCAN+rVV10", "starting_structure": "a calculated one, made by putting other elements into a structure from the Materials Project or the Crystallography Open Database and relaxing it with the learned potential PET-OMat"}, "values": {"r²SCAN_gap_without_the_coupling_eV": 4.77, "r²SCAN_gap_with_the_coupling_eV": 4.76, "valence_top_at": "Γ", "conduction_bottom_at": "zone-boundary point k = (1, 0, −0.5)", "valence_spin_splitting_meV": 0, "valence_spin_splitting_coefficient_α_eV_Å": 0, "conduction_spin_splitting_meV": 0, "conduction_spin_splitting_coefficient_α_eV_Å": 0}, "ground_state": {"method": "r²SCAN+rVV10", "program": "dft", "energy_above_hull_meV_per_atom": 36, "magnetic_order": "none"}, "notes_on_the_results": {"notes": ["Without the coupling, neither edge is a threefold level that lies clear of the other bands, so no split-off energy is given."]}, "run_times": {"this_property": ["r²SCAN single point, 2 runs (9 atoms): 11 s (48 k-points) and 17 s (144 k-points) on 4 vCPUs (Intel Xeon).", "r²SCAN single point with band energies, 2 runs (9 atoms, 48 k-points): 20 s (bands at 21 k-points) and 23 s (bands at 83 k-points) on 4 vCPUs (Intel Xeon).", "r²SCAN+SOC single point with band energies (9 atoms, 48 k-points, with a search for the band edges over many further k-points): 15 s on 16 vCPUs (Intel Xeon).", "Together these used 8.7 vCPU-minutes."]}}